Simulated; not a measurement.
{"formula": "Ce7Ni3", "space_group": "P6_3mc", "property": "the elastic constants, and the bulk, shear and Young's moduli", "method": {"name": "small strains, starting from the crystal as relaxed in r²SCAN+D3", "program": "our DFT code", "run_in": "r²SCAN+D3", "as_run": ["Our DFT code strained the relaxed crystal, in r²SCAN+D3."], "in_general": "The cell is strained slightly along each independent direction, its atoms are relaxed, and the elastic constants are read from the stresses, in the ground state's own method and magnetic order. The moduli are Hill's means for a dense polycrystal at 0 K. They say how a perfect crystal gives at first, and nothing of when it yields or breaks. Our DFT code, VASP or ABINIT gives the forces and stresses, and our own scripts fit the constants to them. Outside our DFT code they also relax the atoms, and they correct VASP's stress for its cutoff."}, "notes": ["Our DFT code strained the relaxed crystal, in r²SCAN+D3."], "structure": {"cell": {"a": 9.354, "c": 5.925}, "sites": [["Ce", "2b", "1/3", "2/3", 0], ["Ce", "6c", 0.1302, 0.8698, 0.1724], ["Ce", "6c", 0.4589, 0.5411, 0.4395], ["Ni", "6c", 0.1859, 0.8141, 0.7122]], "relaxed_in": "r²SCAN+D3", "starting_structure": "a measured one from the Crystallography Open Database"}, "values": {"bulk_modulus_in_GPa": null, "shear_modulus_in_GPa": null, "Young's_modulus_in_GPa": null}, "notes_on_the_results": {"notes": ["Stiffness: no result. A strained cell's electrons did not reach self-consistency."]}, "run_times": {"this_calculation": ["Our DFT code, r²SCAN+D3 relaxation in a fixed cell for the elastic constants, with its SCF unconverged, 6 runs (40 atoms, 100 k-points, spin-polarised): from 62 min to 5.3 h (3 steps) on 16 vCPUs, summing to 14 h."]}}